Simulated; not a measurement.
{"formula": "La2Hf2O7", "space_group": "Fd-3m", "property": "relaxed structure and ground state", "method": {"name": "r²SCAN", "program": "dft", "spin_orbit_shift_from": {"band gap": "r²SCAN+SOC", "formation energy": "r²SCAN+SOC"}, "in_general": "The crystal is relaxed with density functional theory in a plane-wave PAW code, using r²SCAN, a meta-GGA functional, with spin. DFT starts from a learned potential's guess (PET-MAD or PET-OMat) where that lies near the starting structure, and from the starting structure too where the guess goes far. A few collinear magnetic orders are tried wherever a moment survives, and the relaxation keeps the starting symmetry unless such an order lowers it. All this is at 0 K, for perfectly ordered crystals, without zero-point energy, spin–orbit coupling, a Hubbard U or long-range dispersion forces.", "caveats": ["In tests, the formation energies of hafnium's oxides and nitrides differed by up to 0.07 eV per atom between programs that used the same functional."]}, "structure": {"origin_choice": 2, "cell": {"a": 10.773}, "sites": [["La", "16c", 0, 0, 0], ["Hf", "16d", 0.5, 0.5, 0.5], ["O", "8a", 0.125, 0.125, 0.125], ["O", "48f", 0.42, 0.125, 0.125]], "relaxed_in": "r²SCAN", "starting_structure": "a calculated one from the Materials Project", "before_relaxation": {"space_group": "Fd-3m", "origin_choice": 2, "cell": {"a": 10.739}, "sites": [["La", "16c", 0, 0, 0], ["Hf", "16d", 0.5, 0.5, 0.5], ["O", "8a", 0.125, 0.125, 0.125], ["O", "48f", 0.4205, 0.125, 0.125]]}}, "values": {"volume_Å3_per_atom": 14.21, "density_g_per_cm3": 7.93, "formation_energy_eV_per_atom": -3.848, "cohesive_energy_eV_per_atom": 7.53, "band_gap_eV": 4.76, "least_direct_gap_eV": 4.84, "formation_energy_with_spin_orbit_eV_per_atom": -3.846, "band_gap_with_spin_orbit_eV": 4.7, "magnetic_order": "none"}, "notes_on_the_results": {"notes": ["Relaxed La₂Hf₂O₇: space group Fd-3m, 22 atoms in the primitive cell, 14.21 Å³ per atom, 7.93 g/cm³", "Neighbours: La has 8 O (2 at 2.33 and 6 at 2.64 Å, the nearest two 180° apart). Hf has 6 O at 2.09 Å [HfO₆ octahedron, angles 83 to 97°]. O1 has 4 La at 2.33 Å. O2 has 2 Hf at 2.09 Å (131° apart) and 2 La at 2.64 Å. The shortest La–La distance is 3.81 Å, La–Hf 3.81 Å and Hf–Hf 3.81 Å.", "Formation energy: −3.848 eV per atom, from double hcp La (space group P6_3/mmc), hcp Hf (space group P6_3/mmc) and O₂ molecules.", "Magnetism: no moments survive from a start with parallel spins.", "Band gap (r²SCAN): 4.76 eV, indirect, from Γ to a point near k = (0.89, 0, 0). The least direct gap is 4.84 eV, at a point near k = (0.89, 0, 0). Here k is in the reciprocal axes of the conventional cell.", "Band gap in r²SCAN, with spin–orbit coupling: 4.70 eV, against 4.76 eV without it. With it the least direct gap is 4.84 eV.", "In r²SCAN the coupling raises the formation energy by 0.002 eV per atom, to −3.846."]}, "run_times": {"this_calculation": ["The learned potential PET-MAD, first guess at the structure, which DFT may not use (22 atoms): 8 s on 4 vCPUs (AMD EPYC).", "r²SCAN single point, 3 runs (22 atoms): from 7 s (3×3×3 k-mesh) to 32 s (5×5×5 k-mesh) on 4 vCPUs, summing to 50 s.", "r²SCAN relaxation (22 atoms, 3×3×3 k-mesh, 5 steps): 10 s on 4 vCPUs (Intel Xeon Platinum 8488C).", "r²SCAN single point with band energies, 3 runs (22 atoms, 3×3×3 k-mesh): from 8 s (bands at 5 k-points) to 15 s (bands at 21 k-points) on 4 vCPUs (AMD EPYC), summing to 31 s.", "r²SCAN+SOC single point with band energies (22 atoms, 3×3×3 k-mesh, bands at 8 k-points): 14 s on 16 vCPUs (AMD EPYC).", "Together these used 10 vCPU-minutes."]}}